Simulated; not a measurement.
{"formula": "Rb2CrF5", "space_group": "Pnma", "property": "lattice thermal conductivity", "of": {"temperature_K": 300}, "method": {"name": "the phonons' Boltzmann equation with three-phonon, four-phonon and isotope scattering but none by spins, and wave-like tunnelling between branches, on forces from r²SCAN+U", "program": "The DFT code, phono3py 4.13 and FourPhonon 1.3, with our own scripts for the force constants", "known_error": "In our test of r²SCAN near 300 K on 7 crystals with such strongly damped phonons, it was typically a factor of 1.4 from the measured value, and mostly too low. None of those was a metal or a magnet, or held hydrogen."}, "notes": ["The conductivity is a mean over directions, for the perfect lattice as it is at 0 K, whether or not that survives to this temperature.", "The force constants were fitted to the forces in 46 randomly displaced supercells, with Born charges found by perturbation theory with PBEsol+U, on the crystal as relaxed in that, with a U of 2.8 eV on Cr.", "The forces are those of the antiferromagnetic state that was calculated, at 0 K. Heat that the spins carry is left out, and so is their scattering of phonons. That scattering would lower the lattice's part, above all where the spins are disordered. In our test at 300 K, MnF₂, MnO and MnTe, and NiO and Fe₂O₃ with a U, came out at 0.7 to 1.4 times their measured conductivities, but Cr₂O₃ at 3.4 times.", "The strongest bonds set the cubic forces' share, which says little of a loosely held atom.", "The carriers' medians are weighted by the heat that each mode carries, and that of the free path needn't be the product of the other two. These medians follow whichever modes still carry the heat, so more scattering can raise them.", "The carriers' speed along a direction is only its part that way, and the figures that name no direction are of the mean.", "Branches are counted from the lowest at each wavevector.", "The phonons' mesh has 147 wavevectors, and a listed mode's share of the heat is that of all its equivalent wavevectors together. The modes nearest Γ also stand for the longer waves that the mesh misses, so their shares, and those of the lowest frequencies, depend on the mesh. The four-phonon rates are sampled at random, so the lifetime and share of a mode that is scattered mostly that way can be far off.", "Tunnelling between branches is in the conductivity, and is left out of the shares of the heat and of the medians.", "An element's sites are numbered in the order in which the structure lists them.", "The heat capacity and the diffusivity too are the vibrations' alone.", "Wavevectors q are in the reciprocal axes of the conventional cell.", "The remaining notes are on the crystal's structure and ground state.", "In our tests on five chlorides and bromides, the gap in r²SCAN with a U was up to 1.5 eV too narrow. We have tested no fluoride, whose gap may be several eV too narrow.", "r²SCAN+U can choose the wrong magnetic order, or give one to a crystal that really has none."], "caution": "Some of these results are doubtful; see the notes after them.", "values": {"conductivity_W_per_m_K": 0.93, "conductivity_by_axis_W_per_m_K": {"a": 0.77, "b": 1.4, "c": 0.63}, "isotopically_pure_conductivity_W_per_m_K": 0.93, "conductivity_in_100_nm_grains_W_per_m_K": 0.86, "conductivity_by_axis_within_one_100_nm_grain_W_per_m_K": {"a": 0.7, "b": 1.3, "c": 0.58}, "frequency_below_which_heat_is_carried_in_100_nm_grains_cm-1": {"50%": 47, "90%": 250}, "percent_of_heat_by_the_lowest_three_branches_in_100_nm_grains": 47, "lattice_thermal_diffusivity_mm2_per_s": 0.41, "isochoric_heat_capacity_MJ_per_m3_K": 2.24, "heat_carriers": {"median_free_path_nm": 6.1, "median_speed_km_per_s": 2.0, "median_lifetime_ps": 3.0, "percent_of_heat_capacity_that_carries_half_the_heat": 1.0}, "heat_carriers_along_the_best_direction": {"median_speed_km_per_s": 1.5, "median_lifetime_ps": 2.4, "percent_of_heat_capacity_that_carries_half_the_heat": 1.3}, "heat_carriers_along_the_worst_direction": {"median_speed_km_per_s": 1.6, "median_lifetime_ps": 4.7, "percent_of_heat_capacity_that_carries_half_the_heat": 0.19}, "frequency_below_which_heat_is_carried_cm-1": {"50%": 43, "90%": 236}, "percent_of_heat_by_frequency_cm-1": {"0 to 50": 56, "50 to 100": 23, "100 to 150": 6, "150 to 200": 3, "200 to 250": 2, "250 to 300": 3, "300 to 350": 2, "over 350": 4}, "percent_of_heat_by_branch": {"1": 20, "2": 21, "3": 10, "4": 6, "5": 4, "6": 3, "7 to 96": 36}, "modes_that_carry_the_most_heat": [{"branch": 4, "at": "q = (1/7, 1/7, 0)", "equivalent_wavevectors": 4, "frequency_cm-1": 43, "speed_km_per_s": 4.0, "lifetime_ps": 4.7, "percent_of_heat": 3.8}, {"branch": 3, "at": "q = (0, 1/7, 0)", "equivalent_wavevectors": 2, "frequency_cm-1": 37, "speed_km_per_s": 4.2, "lifetime_ps": 6.2, "percent_of_heat": 3.5}, {"branch": 3, "at": "q = (1/7, 0, 0)", "equivalent_wavevectors": 2, "frequency_cm-1": 24, "speed_km_per_s": 3.7, "lifetime_ps": 9.4, "percent_of_heat": 2.7}, {"branch": 2, "at": "q = (1/7, 0, 0)", "equivalent_wavevectors": 2, "frequency_cm-1": 14, "speed_km_per_s": 2.2, "lifetime_ps": 22, "percent_of_heat": 2.3}, {"branch": 2, "at": "q = (1/7, 0, 1/3)", "equivalent_wavevectors": 4, "frequency_cm-1": 26, "speed_km_per_s": 2.1, "lifetime_ps": 8.3, "percent_of_heat": 2.2}, {"branch": 1, "at": "q = (0, 1/7, 0)", "equivalent_wavevectors": 2, "frequency_cm-1": 19, "speed_km_per_s": 2.3, "lifetime_ps": 13, "percent_of_heat": 2.2}, {"branch": 1, "at": "q = (1/7, 1/7, 0)", "equivalent_wavevectors": 4, "frequency_cm-1": 24, "speed_km_per_s": 2.3, "lifetime_ps": 8.4, "percent_of_heat": 2.2}, {"branch": 1, "at": "q = (1/7, 1/7, 1/3)", "equivalent_wavevectors": 8, "frequency_cm-1": 31, "speed_km_per_s": 2.0, "lifetime_ps": 5.3, "percent_of_heat": 2.1}], "heat_capacity_weighted_anharmonic_linewidth_percent_of_frequency": 5.0, "cubic_forces_at_classical_thermal_displacements_percent_of_harmonic": 22, "four_phonon_percent_of_heat_carrying_phonons_scattering": 16, "tunnelling_percent_of_conductivity": 29}, "structure": {"cell": {"a": 7.483, "b": 5.75, "c": 11.996}, "sites": [["Rb", "4c", 0.0103, 0.25, 0.2243], ["Rb", "4c", 0.352, 0.25, 0.9162], ["Cr", "4c", 0.3424, 0.25, 0.5618], ["F", "4a", 0, 0, 0], ["F", "4c", 0.2126, 0.25, 0.4235], ["F", "4c", 0.4863, 0.25, 0.6905], ["F", "8d", 0.1955, 0.0137, 0.6181]], "relaxed_in": "r²SCAN+U (U = 1 eV on Cr)", "starting_structure": "a measured one from the Crystallography Open Database"}, "ground_state": {"method": "r²SCAN+U", "program": "dft", "energy_above_hull_meV_per_atom": 0, "magnetic_order": "antiferromagnetic"}, "notes_on_the_results": {"notes": ["The conductivity would be 16% higher without four-phonon scattering, and unchanged in the relaxation-time approximation.", "Our own correction for the longest sound waves, which phono3py's mesh samples poorly, gives 11% of the conductivity.", "The grains' walls are taken to scatter every phonon. The conductivity in grains includes 0.27 W/(m K) of tunnelling, which was calculated again with the walls' scattering added to the modes' widths. The values by axis within one grain include tunnelling.", "Tunnelling isn't calculated again for the mean values without four-phonon scattering and with one isotope of each element, but is held at 0.27 W/(m K).", "By the fitted force constants, the lowest optical mode at Γ is 37 cm⁻¹, with 60% of its kinetic energy on Rb (46% on Rb2 and 14% on Rb1) and 34% on F (17% on F4); and the lowest mode of the waves that double the cell, at q = (0, 0, 1/2), is 30 cm⁻¹, moving the atoms mostly along a, with 57% of its kinetic energy on Rb (35% on Rb2 and 22% on Rb1), 27% on F (12% on F4) and 15% on Cr. Under 40 cm⁻¹ the fit can be off by tens of cm⁻¹, and can hide a weak instability. A mode can be low because its atoms are heavy, so these shares needn't show which atom is held most loosely.", "At 300 K its phonons are strongly damped. Heat then also shifts their frequencies, which is left out, and can change the value by a third or more.", "A separate calculation of its harmonic spectrum, by frozen waves, found no imaginary mode at its own wavevectors."]}, "run_times": {"this_property": ["Drawing of randomly displaced supercells: 2 s on 4 vCPUs (AMD EPYC).", "r²SCAN+U single point, 50 runs (spin-polarised): from 11 s (96 atoms, 2 k-points) to 2.1 min (160 atoms, 6 k-points) on 16 vCPUs (AMD EPYC), summing to 35 min.", "PBEsol+U single point (32 atoms, 16 k-points, spin-polarised): 34 s on 4 vCPUs (AMD EPYC).", "PBEsol+U single point (32 atoms, 80 k-points, spin-polarised): 32 s on 16 vCPUs (AMD EPYC).", "PBEsol+U relaxation (32 atoms, 16 k-points, spin-polarised, 4 steps): 20 s on 16 vCPUs (AMD EPYC).", "PBEsol+U single point with band energies, 2 runs (32 atoms, 80 k-points, spin-polarised): 57 s (bands at 59 k-points) and 72 s (bands at 58 k-points) on 16 vCPUs (AMD EPYC).", "PBEsol+U DFPT permittivity and Born charges with their ground state (32 atoms, 16 k-points, further k-points of its own for the field's response, spin-polarised): 52 s on 16 vCPUs (AMD EPYC).", "phono3py and FourPhonon, phonon Boltzmann transport with three-phonon scattering and randomly sampled four-phonon processes, after a fit of force constants to given forces (32 atoms, 147 three-phonon q-points): 7.9 min on 16 vCPUs (AMD EPYC).", "Together these used 13 vCPU-hours."]}}